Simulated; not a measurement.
{"formula": "Si5O(PO4)6", "space_group": "R-3", "property": "spin–orbit splittings at the band edges", "method": {"name": "r²SCAN with spin–orbit coupling", "program": "dft", "known_error": "In our tests on 11 semiconductors with no atom heavier than tellurium, r²SCAN's split-off energies were typically 5% under the measured ones (in Carrier and Wei, arXiv:cond-mat/0403409), while its gaps are usually too narrow, and its spin splittings have had only one test against measurement (Sakano et al., arXiv:1205.3005)."}, "notes": ["The bands, and so the gap, were made self-consistent with spin–orbit coupling, with no atom moved.", "The crystal has an inversion, which with time reversal keeps every level twofold, so no band's spins are split.", "The remaining notes are on the crystal's structure and ground state.", "The gap in r²SCAN is typically 20 to 30% too narrow, by our tests."], "values": {"r²SCAN_gap_without_the_coupling_eV": 6.69, "r²SCAN_gap_with_the_coupling_eV": 6.69, "valence_top_at": "Γ", "conduction_bottom_at": "Γ", "valence_spin_splitting_meV": 0, "valence_spin_splitting_coefficient_α_eV_Å": 0, "conduction_spin_splitting_meV": 0, "conduction_spin_splitting_coefficient_α_eV_Å": 0}, "structure": {"cell": {"a": 7.869, "c": 24.193}, "sites": [["Si", "3a", 0, 0, 0], ["Si", "6c", 0, 0, 0.1799], ["Si", "6c", 0, 0, 0.4341], ["P", "18f", 0.019, 0.2856, 0.9075], ["O", "3b", 0, 0, 0.5], ["O", "18f", 0.0205, 0.8188, 0.4101], ["O", "18f", 0.0647, 0.2092, 0.9593], ["O", "18f", 0.0804, 0.8742, 0.7783], ["O", "18f", 0.0828, 0.87, 0.1374]], "relaxed_in": "r²SCAN", "starting_structure": "a calculated one from the Materials Project"}, "ground_state": {"method": "r²SCAN", "program": "dft", "energy_above_hull_meV_per_atom": 0, "magnetic_order": "none"}, "notes_on_the_results": {"notes": ["Without the coupling, neither edge is a threefold level that lies clear of the other bands, so no split-off energy is given."]}, "run_times": {"this_property": ["r²SCAN+SOC single point with band energies (36 atoms, 25 k-points, with a search for the band edges): 4.4 min on 16 vCPUs (AMD EPYC)."]}}